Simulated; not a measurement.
{"formula": "La14YSc", "space_group": "P4/mmm", "property": "electric field gradients and quadrupole couplings", "method": {"name": "r²SCAN", "program": "dft", "known_error": "In our tests on 74 crystals, 83 quadrupole couplings of various elements lay typically 10% from the measured ones, and within 25% four times in five, though small ones can be far off."}, "notes": ["The gradients are for atoms at rest. Vzz is the tensor's principal value of largest size. A coupling is the size of eQVzz/h, for the isotope's tabulated quadrupole moment Q (Stone, IAEA, INDC(NDS)-0833, 2021). A site's number counts its element's sites in the structure's order."], "caution": "Some of these results are doubtful; see the notes after them.", "structure": {"cell": {"a": 7.408, "c": 10.475}, "sites": [["La", "1a", 0, 0, 0], ["La", "1c", 0.5, 0.5, 0], ["La", "2e", 0, 0.5, 0.5], ["La", "2f", 0, 0.5, 0], ["La", "8r", 0.256, 0.256, 0.2533], ["Y", "1b", 0, 0, 0.5], ["Sc", "1d", 0.5, 0.5, 0.5]], "relaxed_in": "r²SCAN", "starting_structure": "a calculated one from the Alexandria database"}, "values": {"sites": {"La1": {"Vzz_1e21_V_per_m2": 0.9, "asymmetry": 0.0, "isotope": "139La", "quadrupole_coupling_size_MHz": 4.47, "highest_NQR_line_MHz": 0.958}, "La2": {"Vzz_1e21_V_per_m2": 2.29, "asymmetry": 0.0, "isotope": "139La", "quadrupole_coupling_size_MHz": 11.4, "highest_NQR_line_MHz": 2.44}, "La3": {"Vzz_1e21_V_per_m2": 5.83, "asymmetry": 0.78, "isotope": "139La", "quadrupole_coupling_size_MHz": 29.1, "highest_NQR_line_MHz": 5.82}, "La4": {"Vzz_1e21_V_per_m2": null}, "La5": {"Vzz_1e21_V_per_m2": 3.36, "asymmetry": 0.47, "isotope": "139La", "quadrupole_coupling_size_MHz": 16.8, "highest_NQR_line_MHz": 3.51}, "Y": {"Vzz_1e21_V_per_m2": -0.72, "asymmetry": 0.0}, "Sc": {"Vzz_1e21_V_per_m2": -0.61, "asymmetry": 0.0, "Vzz_axis": "along c", "isotope": "45Sc", "quadrupole_coupling_size_MHz": 3.23, "highest_NQR_line_MHz": 0.693}}}, "ground_state": {"method": "r²SCAN", "program": "dft", "energy_above_hull_meV_per_atom": 30, "magnetic_order": "none"}, "notes_on_the_results": {"notes": ["In 10²¹ V/m², Vzz comes out as −0.17 (asymmetry 0.34) at La4. That isn't given as a value, since it changes much with the k-points.", "At La1, La2, La3, La5 and Y, a coarser mesh of k-points may change the gradient by up to a quarter, or by 0.04 × 10²¹ V/m² where it is small."]}, "run_times": {"this_property": ["r²SCAN single point with electric field gradients (16 atoms, 360 k-points): 23 s on 16 vCPUs (AMD EPYC).", "r²SCAN single point with electric field gradients (16 atoms, 150 k-points): 34 s on 4 vCPUs (AMD EPYC).", "Together these used 8.4 vCPU-minutes."]}}